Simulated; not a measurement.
{"formula": "Ti2Ta6W", "space_group": "P-3m1", "property": "relaxed structure and formation energy", "method": {"name": "r²SCAN", "program": "dft", "known_error": "On alloys and other crystals with few anions or none in our tests, it missed measured formation enthalpies by 0.05 eV per atom and volumes by 1.5% on average. Its competing phases and elements may have used any of our builds. Put on one zero, their energies agreed within 0.13 meV per atom in nine of ten, but about one magnetic run in fifty ended in another state."}, "notes": ["A learned potential took the relaxation's first steps, and DFT finished it. No distortion of lower symmetry was looked for, except any that an order of spins or orbitals brings, so the crystal may be unstable against one.", "The values with spin–orbit coupling rest on a further run, with no atom moved and the spins started along c. All the others leave it out.", "The hull is built from a list of measured and predicted phases of these elements, in the same method. Most of those were relaxed by a learned potential and then loosely by DFT, which in a few left the potential's cell as it was.", "In our tests the cohesive energies of 22 transition metals missed by 0.4 eV per atom on average, and a compound carries its elements' errors in proportion.", "The states at the Fermi level are averaged over about 0.1 eV.", "A label such as Ta1 counts that element's sites, in the structure's order.", "The formation energy is relative to ω-Ti (lower in r²SCAN than its usual form), bcc Ta and bcc W.", "Our list of phases has no other structure of this formula, so none was compared."], "caution": "Some of these results are doubtful; see the notes after them.", "structure": {"cell": {"a": 4.601, "c": 8.614}, "sites": [["Ti", "2d", "1/3", "2/3", 0.4363], ["Ta", "2c", 0, 0, 0.3307], ["Ta", "2d", "1/3", "2/3", 0.1052], ["Ta", "2d", "1/3", "2/3", 0.77], ["W", "1a", 0, 0, 0]], "relaxed_in": "r²SCAN", "before_relaxation": {"source": "a calculated one from the Alexandria database", "space_group": "P-3m1", "cell": {"a": 4.629, "c": 8.597}, "sites": [["Ti", "2d", "1/3", "2/3", 0.4376], ["Ta", "2c", 0, 0, 0.3316], ["Ta", "2d", "1/3", "2/3", 0.1061], ["Ta", "2d", "1/3", "2/3", 0.7706], ["W", "1a", 0, 0, 0]]}}, "values": {"formation_energy_eV_per_atom": 0.013, "energy_above_hull_meV_per_atom": 45, "cohesive_energy_eV_per_atom": 7.22, "band_gap_eV": 0.0, "states_at_fermi_level_per_eV_per_atom": 1.16, "unenhanced_sommerfeld_coefficient_mJ_per_K2_per_mol_of_atoms": 2.74, "density_g_per_cm3": 14.36, "volume_Å3_per_atom": 17.54, "magnetic_order": "antiferromagnetic", "kind_of_order_is_decided_in_this_method": false, "net_moment_μB_per_formula_unit": 0.0, "formation_energy_with_spin_orbit_eV_per_atom": 0.012, "band_gap_with_spin_orbit_eV": 0.0, "states_at_fermi_level_with_spin_orbit_per_eV_per_atom": 1.17, "dimensions_of_bonding": 3, "is_polar": false, "nearest_neighbours_Å": {"Ta–Ta": 2.79, "Ta–W": 2.81, "Ti–Ta": 2.81}, "neighbours": {"Ti": "11 Ta at 2.81 to 3.33 Å and 3 Ti at 2.87 Å", "Ta1": "7 Ta (3 at 2.79, 1 at 2.92 and 3 at 3.29 Å), 6 Ti (3 at 2.81 and 3 at 3.33 Å) and 1 W at 2.85 Å", "Ta2": "3 W at 2.81 Å, 1 Ti at 2.85 Å and 10 Ta at 2.87 to 3.29 Å", "Ta3": "7 Ta (3 at 2.79, 3 at 2.87 and 1 at 2.89 Å), 4 Ti (1 at 2.87 and 3 at 3.20 Å) and 3 W at 3.31 Å", "W": "14 Ta (6 at 2.81, 2 at 2.85 and 6 at 3.31 Å)"}, "lowest_mixture_of_other_formulas": [{"formula": "Ta3W", "space_group": "Immm", "share_of_atoms": 0.444, "formation_energy_eV_per_atom": -0.064, "structure_is_from": "Alexandria"}, {"formula": "Ta", "space_group": "P-42_1m", "share_of_atoms": 0.333, "formation_energy_eV_per_atom": -0.01, "lies_below_the_elements_reference": true, "structure_is_from": "the Materials Project"}, {"formula": "Ti", "share_of_atoms": 0.222}], "energy_above_that_mixture_meV_per_atom": 45}, "notes_on_the_results": {"notes": ["The magnetic order is undecided, since the lowest states are too close to rank with confidence. DFT often gives a metal weak moments that the real one lacks, so this one's may not be real."]}, "run_times": {"relaxation_and_ground_state": ["The learned potential PET-MAD, first guess at the structure, which DFT may not use (9 atoms): 15 s on 4 vCPUs (AMD EPYC).", "r²SCAN single point, 14 runs (9 atoms): from 6 s (75 k-points, spin-polarised) to 29 s (243 k-points, spin-polarised, light settings) on 4 vCPUs (AMD EPYC), summing to 4.5 min.", "r²SCAN single point, 4 runs (spin-polarised): from 21 s (18 atoms, 128 k-points, light settings) to 32 s (9 atoms, 726 k-points) on 16 vCPUs (AMD EPYC), summing to 1.8 min.", "r²SCAN relaxation, 4 runs (9 atoms): from 12 s (726 k-points, 5 steps) to 65 s (726 k-points, spin-polarised, 6 steps) on 16 vCPUs (AMD EPYC), summing to 2.2 min.", "r²SCAN single point with band energies (9 atoms, 726 k-points, bands at 178 k-points, spin-polarised): 39 s on 16 vCPUs (AMD EPYC).", "r²SCAN single point with density of states (9 atoms, 196 k-points, 1,568-point k-mesh for the density of states, spin-polarised): 24 s on 16 vCPUs (AMD EPYC).", "r²SCAN+SOC single point with density of states (9 atoms, 196 k-points, 1,568-point k-mesh for the density of states): 57 s on 16 vCPUs (AMD EPYC).", "Together these used 1.9 vCPU-hours."]}}